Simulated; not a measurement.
{"formula": "K3PbCe3S8", "space_group": "R-3m", "property": "relaxed structure and formation energy", "method": {"name": "r²SCAN+rVV10", "program": "our DFT code", "known_error": "On compounds with a large volume per atom in our tests, it missed measured formation enthalpies by 0.06 eV per atom and volumes by 1.7% on average. Its competing phases and elements may have used any of our builds. Put on one zero, their energies agreed within 0.13 meV per atom in nine of ten, but about one magnetic run in fifty ended in another state."}, "notes": ["A learned potential took the relaxation's first steps, and DFT finished it. No distortion of lower symmetry was looked for, except any that an order of spins or orbitals brings, so the crystal may be unstable against one.", "The values with spin–orbit coupling rest on a further run, with no atom moved and the spins started along c. All the others leave it out. In our tests on six compounds, our DFT code and VASP differed by 0.01 eV per atom on average in the coupling's effect on the formation energy.", "The hull is built from a list of measured and predicted phases of these elements, in the same method. Most of those were relaxed by a learned potential and then loosely by DFT, which in a few left the potential's cell as it was.", "Without spin–orbit coupling, which lowers free atoms of Tl, Pb, Bi and Po, the cohesive energy is too high.", "The states at the Fermi level are averaged over about 0.1 eV.", "A label such as S1 counts that element's sites, in the structure's order.", "The formation energy is relative to bcc K, fcc Pb, fcc Ce and orthorhombic S₈.", "Our list of phases has no other structure of this formula, so none was compared.", "r²SCAN leaves the 4f electron of trivalent Ce at the Fermi level, which can make an insulator a metal. A partly filled 4f shell has several states in r²SCAN, and a calculation can end in one that is up to 0.1 eV per atom above the lowest.", "r²SCAN+rVV10 can give a metal moments that are too large, or that the real one lacks, and can choose the wrong order.", "The moment on Ce is the spin alone, without the orbital moment, which opposes the spin and is usually larger."], "caution": "Some of these results are doubtful; see the notes after them.", "structure": {"cell": {"a": 8.297, "c": 21.581}, "sites": [["K", "9d", 0.5, 0, 0.5], ["Pb", "3a", 0, 0, 0], ["Ce", "9e", 0.5, 0, 0], ["S", "6c", 0, 0, 0.2638], ["S", "18h", 0.1571, 0.8429, 0.5986]], "relaxed_in": "r²SCAN+rVV10", "before_relaxation": {"source": "a calculated one from the Alexandria database", "space_group": "R-3m", "cell": {"a": 8.36, "c": 21.989}, "sites": [["K", "9d", 0.5, 0, 0.5], ["Pb", "3a", 0, 0, 0], ["Ce", "9e", 0.5, 0, 0], ["S", "6c", 0, 0, 0.2652], ["S", "18h", 0.1567, 0.8433, 0.6002]]}}, "values": {"formation_energy_eV_per_atom": -1.781, "energy_above_hull_meV_per_atom": 59, "cohesive_energy_eV_per_atom": 4.68, "band_gap_eV": 0.0, "states_at_fermi_level_per_eV_per_atom": 0.97, "unenhanced_sommerfeld_coefficient_mJ_per_K2_per_mol_of_atoms": 2.29, "density_g_per_cm3": 3.88, "volume_Å3_per_atom": 28.59, "magnetic_order": "ferromagnetic", "kind_of_order_is_decided_in_this_method": false, "net_moment_μB_per_formula_unit": 1.0, "formation_energy_with_spin_orbit_eV_per_atom": -1.767, "band_gap_with_spin_orbit_eV": 0.0, "states_at_fermi_level_with_spin_orbit_per_eV_per_atom": 0.97, "dimensions_of_bonding": 3, "is_polar": false, "nearest_neighbours_Å": {"Ce–S": 2.75, "Pb–S": 2.93, "K–S": 3.18}, "neighbours": {"K": "6 S (2 at 3.18 and 4 at 3.26 Å) [KS₆ octahedron, angles 80 to 100°]", "Pb": "6 S at 2.93 Å [PbS₆ octahedron, angles 83 to 97°]", "Ce": "6 S (4 at 2.75 and 2 at 2.83 Å) [CeS₆ octahedron, angles 84 to 96°]", "S1": "3 Ce at 2.83 Å and 3 K at 3.18 Å", "S2": "2 Ce at 2.75 Å, 1 Pb at 2.93 Å and 2 K at 3.26 Å"}, "lowest_mixture_of_other_formulas": [{"formula": "K3PbCe2S6", "space_group": "C2/m", "share_of_atoms": 0.758, "formation_energy_eV_per_atom": -1.777, "structure_is_from": "Alexandria"}, {"formula": "Ce3S5", "space_group": "Pnma", "share_of_atoms": 0.14, "formation_energy_eV_per_atom": -2.321, "structure_is_by_analogy": true}, {"formula": "KCe2S6", "space_group": "Immm", "share_of_atoms": 0.095, "formation_energy_eV_per_atom": -1.72, "structure_is_by_analogy": true}, {"formula": "PbS", "space_group": "Fm-3m", "share_of_atoms": 0.007, "formation_energy_eV_per_atom": -0.671, "structure_is_from": "the Materials Project"}], "energy_above_that_mixture_meV_per_atom": 59}, "notes_on_the_results": {"notes": ["Through its 6 S, Pb shares edges with 6 Ce. Through its 6 S, Ce shares edges with 2 Pb and 4 Ce. That count leaves out K.", "The magnetic order is undecided, since the lowest states are too close to rank with confidence.", "Any gap is under 0.05 eV. Its Fermi level lies less than 0.1 eV above a gap of about 0.3 eV, with 1 electron between them for every 15 atoms, and less than 0.1 eV below a gap of about 0.4 eV, with 2 holes between them for every 15 atoms."]}, "run_times": {"relaxation_and_ground_state": ["The learned potential PET-MAD, first guess at the structure, which DFT may not use (15 atoms): 15 s on 4 vCPUs (Intel Xeon).", "Our DFT code, r²SCAN+rVV10 single point (15 atoms, 3×3×3 k-mesh, spin-polarised): 3.6 min on 4 vCPUs (Intel Xeon).", "Our DFT code, r²SCAN+rVV10 single point, 4 runs (spin-polarised): from 61 s (30 atoms, 49 k-points, light settings) to 3.1 min (15 atoms, 6×6×6 k-mesh) on 16 vCPUs (Intel Xeon), summing to 7.7 min.", "Our DFT code, r²SCAN+rVV10 relaxation (15 atoms, 108 k-points, spin-polarised, 4 steps): 62 s on 16 vCPUs (AMD EPYC).", "Our DFT code, r²SCAN+rVV10 single point (15 atoms, 108 k-points, light settings): 10 s on 4 vCPUs (Intel Xeon).", "Our DFT code, r²SCAN+rVV10 single point, 6 runs (spin-polarised): from 25 s (15 atoms, 108 k-points, light settings) to 3.8 min (30 atoms, 108 k-points) on 16 vCPUs, summing to 6.9 min.", "Our DFT code, r²SCAN+rVV10 single point with band energies, 2 runs (15 atoms, 6×6×6 k-mesh, spin-polarised): 96 s (bands at 66 k-points) and 3.9 min (bands at 22 k-points) on 16 vCPUs.", "Our DFT code, r²SCAN+rVV10 single point with density of states (15 atoms, 4×4×4 k-mesh, 8×8×8 k-mesh for the density of states, spin-polarised): 2.7 min on 16 vCPUs (Intel Xeon).", "Our DFT code, r²SCAN+rVV10+SOC single point with density of states (15 atoms, 4×4×4 k-mesh, 8×8×8 k-mesh for the density of states): 23 min on 16 vCPUs (Intel Xeon).", "Together these used 13 vCPU-hours."]}}